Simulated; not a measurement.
{"title": "Al dissolved in Ta", "series": ["Al in elemental metals, on the host's site", "Guests in Ta, on the host's site"], "method": "Plane-wave PAW DFT in our DFT code, in a neutral periodic cell of the ideal crystal, of fixed size, at 0 K, with no zero-point energy or spin–orbit coupling. The learned potential PET-OMat-S 1.0 proposed starting structures, and gives none of the values. r²SCAN relaxed them with quicker settings: a 2×2×2 k-mesh, a smearing of 0.2 eV, coarser grids, larger cores for a host's late metals, and plane waves that fade out around 390 eV. r²SCAN's energies are single points at those structures, on a 5×5×5 mesh (interpolated from a coarser one) with that cutoff at 390 eV and a search for lower electronic and magnetic states, and are extrapolated from a smearing of 0.1 eV to none. PBEsol, RPBE and optB86b-vdW gave single points on the coarse mesh, with spin only where r²SCAN has moments and with those structures stretched to each one's own lattice, and take r²SCAN's correction for the mesh. Tantalum has 13 valence electrons.", "definitions": "A solution energy is that of putting one guest atom in the crystal, and is positive where that costs energy. The guest comes from face-centred cubic Al. A removed host atom joins the host. A relaxation volume is by how much the defect would swell a free crystal, from the cell's pressure. The strain energy is roughly what that swelling would take off the solution energy, and hasn't been taken off. A route's highest saddle includes the making of any vacancy, and so is its activation energy in equilibrium, along its easiest direction. Routes and sites that aren't listed aren't compared, and may be lower.", "known_errors": "These solution energies haven't been checked against measurements. In metals, solutes' activation energies by vacancies were on average 6% off the measured ones, and their differences 74%. That misses our mark for the differences. In tests, a final mesh 1.6 times as dense moved 9 solution energies by 0.03 eV on average (0.9% of their size, and 0.06 eV at most). Cells of twice the size moved 15 solution energies by 0.05 eV on average (1.4% of their size, and 0.19 eV at most). VASP in our DFT code's place moved 9 solution energies by 0.01 eV on average (0.3% of their size, and 0.03 eV at most).", "host": {"name": "Ta", "structure": "body-centred cubic", "space_group": "Im-3m (229)", "r²SCAN lattice constants, Å": [3.305, 3.305, 3.305], "r²SCAN bulk modulus, GPa": 201, "supercell": "108 sites, at least 14.02 Å from their images"}, "sites": {"on the Ta site": {"solution energy, eV": {"r²SCAN": -0.45, "PBEsol": -0.19, "RPBE": -0.31, "optB86b-vdW": -0.18}, "agreement": "r²SCAN, PBEsol, RPBE and optB86b-vdW put it from -0.45 to -0.18 eV, a spread of 60% of r²SCAN's value.", "in r²SCAN": {"guest's nearest atoms' distances, Å": {"Ta": [2.89, 2.89, 2.89, 2.89, 2.89, 2.89, 2.89, 2.89, 3.29, 3.29, 3.29, 3.29, 3.29, 3.3]}, "guest's Bader charge, e": -0.09, "guest's Bader volume, Å³": 15.5, "guest's moment, μB": 0.0, "relaxation volume, Å³": -1.9, "those distances in the perfect crystal, Å": {"Ta": [2.86, 2.86, 2.86, 2.86, 2.86, 2.86, 2.86, 2.86, 3.31, 3.31, 3.31, 3.31, 3.31, 3.31]}, "guest's distance from the site, Å": 0.0, "largest move of a host atom, Å": 0.03, "strain energy of the fixed cell, eV": 0.0, "atoms around the guest (x y z from it, Å)": "Ta 1.67 1.67 1.67; Ta -1.67 1.67 -1.67; Ta 1.67 -1.67 1.67; Ta 1.66 1.67 -1.67; Ta -1.67 1.67 1.67; Ta -1.67 -1.67 1.67; Ta 1.66 -1.67 -1.67; Ta -1.67 -1.67 -1.67; Ta 3.29 0.00 0.00; Ta -3.29 0.00 0.00; Ta 0.00 0.00 3.29; Ta 0.00 -3.29 0.00; Ta 0.00 3.29 0.00; Ta 0.00 0.00 -3.30"}}}, "compared": {"each route's highest saddle over the guest on its lowest site, eV": {"by vacancies": {"r²SCAN": 3.72, "PBEsol": 3.76, "RPBE": 3.41, "optB86b-vdW": 3.66}}}, "run_times": ["r²SCAN relaxation of the perfect supercell, in our DFT code (108 atoms): 93 s on 16 vCPUs (AMD EPYC).", "r²SCAN single points at the full cutoff, on the fine mesh with a search for lower electronic states, and on the coarse mesh, in our DFT code, 2 runs (108 atoms): 811 to 1,142 s each on 16 vCPUs (AMD EPYC).", "single points in PBEsol, RPBE, optB86b-vdW, in our DFT code, 2 runs (108 atoms): 147 to 247 s each on 8 vCPUs (AMD EPYC, Intel Xeon).", "relaxations of a reference crystal or molecule in each functional, in our DFT code, 4 runs (1 to 4 atoms): 5 to 11 s each on 8 vCPUs (AMD EPYC).", "a search for single sites' forms with the learned potential PET-OMat-S 1.0, which only proposes structures (108 atoms): 46 s on 4 vCPUs (AMD EPYC).", "r²SCAN relaxations of one site, in our DFT code (108 atoms): 155 s on 8 vCPUs (AMD EPYC)."]}